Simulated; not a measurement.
{"formula": "La2AuO4", "space_group": "Cmce", "property": "relaxed structure and formation energy", "method": {"name": "r²SCAN", "program": "dft", "known_error": "On oxides and halides in our tests, it missed measured formation enthalpies by 0.07 eV per atom and volumes by 1% on average. Its competing phases and elements may have used any of our builds. Put on one zero, their energies agreed within 0.13 meV per atom in nine of ten, but about one magnetic run in fifty ended in another state."}, "notes": ["A learned potential took the relaxation's first steps, and DFT finished it. No distortion of lower symmetry was looked for, except any that an order of spins or orbitals brings, so the crystal may be unstable against one.", "The values with spin–orbit coupling rest on a further run, with no atom moved. All the others leave it out.", "The hull is built from a list of measured and predicted phases of these elements, in the same method. Most of those were relaxed by a learned potential and then loosely by DFT, which in a few left the potential's cell as it was.", "In our tests the cohesive energies of 22 transition metals missed by 0.4 eV per atom on average, and a compound carries its elements' errors in proportion.", "The states at the Fermi level are averaged over about 0.1 eV.", "A label such as O1 counts that element's sites, in the structure's order.", "The formation energy is relative to double hcp La, fcc Au and O₂ molecules."], "values": {"formation_energy_eV_per_atom": -2.697, "energy_above_hull_meV_per_atom": 81, "cohesive_energy_eV_per_atom": 5.93, "band_gap_eV": 0.0, "states_at_fermi_level_per_eV_per_atom": 0.08, "unenhanced_sommerfeld_coefficient_mJ_per_K2_per_mol_of_atoms": 0.19, "density_g_per_cm3": 8.14, "volume_Å3_per_atom": 15.71, "magnetic_order": "none", "formation_energy_with_spin_orbit_eV_per_atom": -2.701, "band_gap_with_spin_orbit_eV": 0.0, "states_at_fermi_level_with_spin_orbit_per_eV_per_atom": 0.08, "dimensions_of_bonding": 3, "is_polar": false, "nearest_neighbours_Å": {"Au–O": 2.12, "La–O": 2.38}, "neighbours": {"La": "8 O (6 at 2.38 to 2.59 and 2 at 3.15 Å) [distorted LaO₈ cube]", "Au": "4 O at 2.12 Å [AuO₄ square]", "O1": "4 La (2 at 2.38 and 2 at 2.44 Å)", "O2": "2 Au at 2.12 Å (159° apart) and 4 La (2 at 2.59 and 2 at 3.15 Å)"}, "shortest_distances_of_other_pairs_Å": {"La–Au": 3.54, "La–La": 3.81}, "lowest_mixture_of_other_formulas": [{"formula": "La3AuO6", "space_group": "P2/m", "share_of_atoms": 0.952, "formation_energy_eV_per_atom": -2.917, "structure_is_by_analogy": true}, {"formula": "Au", "share_of_atoms": 0.048}], "energy_above_that_mixture_meV_per_atom": 81}, "structure": {"cell": {"a": 12.644, "b": 5.9, "c": 5.897}, "sites": [["La", "8d", 0.3454, 0, 0], ["Au", "4a", 0, 0, 0], ["O", "8e", 0.25, 0.2412, 0.25], ["O", "8f", 0, 0.203, 0.7032]], "relaxed_in": "r²SCAN", "before_relaxation": {"source": "a calculated one from the Alexandria database", "space_group": "Cmce", "cell": {"a": 12.794, "b": 5.941, "c": 5.938}, "sites": [["La", "8d", 0.3437, 0, 0], ["Au", "4a", 0, 0, 0], ["O", "8e", 0.25, 0.2401, 0.25], ["O", "8f", 0, 0.1895, 0.6905]]}}, "notes_on_the_results": {"notes": ["Through its 8 O, La shares a face with 1 La, edges with 8 La and 4 Au, and corners with 4 La. Through its 4 O, Au shares edges with 8 La, and corners with 4 Au (Au–O–Au 159°).", "Another structure of this formula, one from the Materials Project in space group I4/mmm, lies 12 meV per atom above the crystal.", "No lower state came from starting with parallel or opposed spins.", "Its electrons could fill whole bands, but these overlap the next by at least 1.07 eV."]}, "run_times": {"relaxation_and_ground_state": ["The learned potential PET-MAD, first guess at the structure, which DFT may not use (14 atoms): 12 s on 4 vCPUs (AMD EPYC).", "r²SCAN single point, 5 runs (14 atoms): from 11 s (96 k-points, light settings) to 17 s (96 k-points, spin-polarised, light settings) on 4 vCPUs (AMD EPYC), summing to 70 s.", "r²SCAN single point, 6 runs: from 10 s (14 atoms, 96 k-points, spin-polarised, light settings) to 18 s (28 atoms, 64 k-points, spin-polarised, light settings) on 16 vCPUs (AMD EPYC), summing to 74 s.", "r²SCAN relaxation (14 atoms, 200 k-points, 7 steps): 13 s on 16 vCPUs (AMD EPYC).", "r²SCAN single point with band energies (14 atoms, 200 k-points, bands at 186 k-points): 16 s on 16 vCPUs (AMD EPYC).", "r²SCAN single point with density of states (14 atoms, 90 k-points, 720-point k-mesh for the density of states): 11 s on 16 vCPUs (AMD EPYC).", "r²SCAN+SOC single point with density of states (14 atoms, 90 k-points, 720-point k-mesh for the density of states): 44 s on 16 vCPUs (AMD EPYC).", "Together these used 48 vCPU-minutes."]}}